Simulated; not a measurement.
{"property": "adsorption energy", "adsorbate": "GaCl3", "adsorbate_name": "gallium trichloride", "adsorbate_formula": "Cl3Ga", "surface": "bare β-Ga₂O₃(010)", "series": ["Adsorption of compounds of Ga on bare β-Ga₂O₃(010), changing the ligands", "Adsorption of the compounds MCl3 on bare β-Ga₂O₃(010), changing the central atom M", "Adsorption of GaCl3 on bare oxides, changing the oxide"], "definition": "The energy of the slab with one adsorbate, less those of the relaxed clean slab and the free adsorbate, so that a negative one means binding. It has no zero-point, thermal or spin–orbit term.", "method": "Plane-wave PAW DFT, with a dipole correction and Gaussian smearing of 0.01 eV, extrapolated to none. r²SCAN+rVV10 relaxed the slabs at a cutoff of 570 eV with the Γ point. rev-vdW-DF2, RPBE-D3, HSE06-D3 and ωB97M-V are self-consistent single points on those structures, at 510 eV (570 for ωB97M-V). D3 is the dftd3 library's, with zero damping for RPBE and Becke–Johnson damping for HSE06. The free adsorbate is in a box, at Γ. The DFT code's cutoffs are the middle of a smooth edge, and its single points have its search for lower electronic states. The slab's runs have no spin, and that with the adsorbate was tested for a magnetic state.", "slab": "The slab was cut from the bulk crystal, with 6 planes, of which the lowest 2 are held. Its back is bare and relaxed. Its cell has 48 Ga and 72 O, and one adsorbate on one side, which is 0.73 per nm².", "search": "The learned potential PET-MAD with D3 and another learned potential proposed poses from 208 starts and 48 further moves. DFT took a few steps in 12 trials, and went on to relax 4. The search was for the whole molecule, and didn't look for its reactions, whose products may lie much lower. Starts were put in contact, so a barrier may lie between the gas and a structure here.", "known_errors": "Against 25 measured energies of small molecules on bare MgO, TiO₂ and ZnO, r²SCAN+rVV10 passed our check. It missed them by 0.12 eV on average (20% of their mean), always binding too strongly, and changes between like cases by 0.08 eV (23%). The other methods' errors in the energies were 9% in rev-vdW-DF2, 17% in RPBE-D3, 24% in HSE06-D3 and 19% in ωB97M-V. None of those adsorbates had Cl or Ga, so this case counts as unchecked. In 76 adsorptions of molecules on silicon and, less often, its oxide and nitride, mostly weak ones, the mean differences from our values corrected to CCSD(T) were 8% (0.05 eV) for r²SCAN+rVV10, 10% for rev-vdW-DF2, 12% for ωB97M-V, 15% for RPBE-D3 and 17% for HSE06-D3. In 70 random cases, two searches that were at least as thorough as this one differed by over 0.05 eV in five (by up to 1.2 eV, or about 50%), and in a sixth only one of them found a minimum with the molecule whole. So a lower structure is missed in a few per cent or more. In 25 cases, 1.3 to 2 times the area moved the energy by 0.02 eV on average (1%), and 0.19 at most. In 27 cases on nine crystalline faces, a slab half as thick again moved it by 0.01 eV on average (1%) and 0.08 at most, but on rutile TiO₂(110) the thickness moved it by up to 0.3 eV (12%).", "notes": ["The energies count from a single molecule, but its vapour can be largely dimers or larger clusters, from which it would bind less strongly.", "The energies here count from a higher, metastable form."], "adsorption_energy_eV": {"r²SCAN+rVV10": -2.91, "rev-vdW-DF2": -2.4, "RPBE-D3": -2.03, "HSE06-D3": -2.89, "ωB97M-V": -2.86}, "agreement": "The 5 functionals agree on the sign. They span 0.88 eV, or 30% of r²SCAN+rVV10's value.", "lower_product_from_another_start": {"about": "So in r²SCAN+rVV10 the whole adsorbate is at best metastable. The barrier to this wasn't calculated and may be high, and other products may lie lower.", "binding": "It is split into Cl2Ga (bonded to the surface's Ga and O) and Cl (bonded to the surface's Ga). Within the adsorbate 1 Ga–Cl bond opened. Within the slab 1 Ga–O bond opened.", "energy_from_the_same_zero_eV": {"r²SCAN+rVV10": -3.92, "rev-vdW-DF2": -3.37, "RPBE-D3": -3.13, "HSE06-D3": -4.0, "ωB97M-V": -3.94}}, "log10_of_the_desorption_rate_per_s": {"about": "Only an estimate, which takes the binding energy for the barrier. Its prefactor of 1e16 per second is assumed, and could be off by two or three powers of ten. Each 0.1 eV of error in the energy is about another, and r²SCAN+rVV10 mostly binds too strongly, so the true rate is probably higher, and may lie outside the range. A reaction may come first.", "150 °C": {"r²SCAN+rVV10": -19, "range_over_the_functionals": [-19, -8]}, "300 °C": {"r²SCAN+rVV10": -10, "range_over_the_functionals": [-10, -2]}}, "in_r²SCAN+rVV10": {"geometry": {"about": "A bond here is a distance within 0.4 Å of the sum of two covalent radii, or 0.3 Å with H.", "binding": "Its Ga is bonded to 1 O of the surface; 1 of its Cl is bonded to 1 Ga of the surface.", "bonds_to_the_surface": {"adsorbate Ga (which had bonds to 3 Cl) to surface O (which had bonds to 2 Ga)": {"ang": [1.83], "bond_index_ICOBI": [0.59]}, "adsorbate Cl (which had bonds to 1 Ga) to surface Ga (which had bonds to 4 O)": {"ang": [2.46], "bond_index_ICOBI": [0.47]}}, "height_of_its_lowest_Ga_over_the_outermost_O_ang": 1.63, "its_most_changed_bonds_free_and_adsorbed_ang": {"Ga–Cl": [[2.1, 2.251], [2.1, 2.19], [2.1, 2.161]]}, "angles_free_and_adsorbed_deg": {"at its bonded Ga": [[120.0, 120.0, 120.0], [105.8, 116.7, 117.7]]}, "largest_move_in_the_slab_but_for_H_ang": {"Ga": 0.21}, "shortest_distance_to_its_periodic_images_ang": 8.13}, "parts_of_the_energy_eV": {"straining_the_slab": 0.78, "straining_the_adsorbate": 0.71, "joining_the_two_in_those_shapes": -4.4}, "rVV10's_term_within_the_whole_eV": -0.46, "bader_charges_e": {"net_on_the_adsorbate's_atoms": 0.06, "at_its_closest_bonds_before_and_after": {"adsorbate Ga (which had bonds to 3 Cl)": [1.61, 1.75], "surface O (which had bonds to 2 Ga)": [-1.23, -1.31], "adsorbate Cl (which had bonds to 1 Ga)": [-0.54, -0.56], "surface Ga (which had bonds to 4 O)": [1.92, 1.95]}}, "dipole_of_the_free_adsorbate_debye": 0.0, "shift_of_the_vacuum_level_on_adsorption_eV": 0.0, "vibrations": {"about": "Harmonic and unscaled. The slab is fixed but for atoms bonded to the adsorbate (unless 6.5 or more times as heavy as their partner), so some modes are partly the slab's. The zero-point change is with all of it fixed. The adsorbed list has only modes with over 12% of their kinetic energy on the adsorbate, so it may lack the Ga–O stretching against the surface, in which mostly the slab's lighter atom moves. Modes against the surface are rough, and those under 100 cm⁻¹ aren't listed.", "free_per_cm": [464, 464, 378, 138, 125, 125], "adsorbed_per_cm": [392, 368, 338, 293, 252, 199, 160, 144, 130, 121, 110], "change_of_zero_point_energy_on_adsorption_eV": 0.04}, "other_relaxed_structures": [{"binding": "Its Ga is bonded to 2 O of the surface; 3 of its Cl are each bonded to 1 Ga of the surface.", "closest_bonds": ["adsorbate Ga (which had bonds to 3 Cl) to surface O (which had bonds to 2 Ga), 1.84 Å", "adsorbate Ga (which had bonds to 3 Cl) to surface O (which had bonds to 2 Ga), 2.06 Å"], "energy_from_the_same_zero_eV": -2.78}, {"binding": "Its Ga is bonded to 2 O of the surface; 2 of its Cl are each bonded to 1 Ga of the surface.", "closest_bonds": ["adsorbate Ga (which had bonds to 3 Cl) to surface O (which had bonds to 2 Ga), 1.92 Å", "adsorbate Cl (which had bonds to 1 Ga) to surface Ga (which had bonds to 4 O), 2.31 Å"], "energy_from_the_same_zero_eV": -2.75}], "structure": {"about": "In Å, from the slab's nearest atom, with z along the outward normal.", "cell_ang": [[11.595, 0.0, 0.0], [-2.913, 11.854, 0.0], [0.0, 0.0, 29.0]], "adsorbate": ["Ga -0.02 0.55 1.74", "Cl 1.71 1.81 2.23", "Cl 0.12 -1.62 2.31", "Cl -1.76 1.65 2.40"], "nearest_atoms_of_the_slab": ["O 0.00 0.00 0.00", "Ga 0.05 -1.91 -0.13", "Ga 2.88 1.77 -0.15", "Ga -2.88 1.74 -0.16", "O -2.81 -0.02 0.12", "O 2.91 0.00 0.13", "O 3.01 3.66 0.06", "O -0.04 -3.80 0.05", "O -2.81 3.62 0.08", "Ga 0.03 1.06 -1.50", "O -0.17 3.89 0.12", "Ga 1.43 4.44 -0.23", "O 1.59 2.00 -1.56"]}}, "orbital_levels_from_the_vacuum_eV": {"about": "A thin slab's edges differ from a thick crystal's, and may be those of either face. An empty level within 1.2 eV of the vacuum is left out.", "r²SCAN+rVV10": {"clean_slab_over_the_whole_zone": {"highest_filled": -6.41, "lowest_empty": -4.49}, "free_adsorbate": {"highest_filled": -8.37, "lowest_empty": -2.71}, "with_the_adsorbate_on_the_mesh": {"highest_filled": -6.4, "lowest_empty": -4.43, "shares_of_those_on_the_adsorbate": [0.0, 0.02]}}, "HSE06": {"clean_slab_over_the_whole_zone": {"highest_filled": -7.19, "lowest_empty": -4.08}, "free_adsorbate": {"highest_filled": -9.06, "lowest_empty": -2.45}, "with_the_adsorbate_on_the_mesh": {"highest_filled": -7.21, "lowest_empty": -4.06, "shares_of_those_on_the_adsorbate": [0.0, 0.02]}}}, "runs_below": "They are those on the slab with its adsorbate, and any that ran out of memory. The references' had like inputs, and are left out with their warnings. The first steps were stopped after six on purpose, which the DFT code can call a failure.", "run_times": ["relaxations with a learned potential, and not DFT (124 atoms): 28 s on one shared H100.", "search for poses with the learned potential PET-MAD-S 1.6.0 and D3 (124 atoms): 1,236 s on 16 vCPUs (AMD EPYC).", "r²SCAN+rVV10 first steps from several poses in the DFT code, 4 runs (124 atoms): 160 to 586 s each on 8 vCPUs (AMD EPYC, Intel Xeon).", "r²SCAN+rVV10 relaxation, 2 runs (124 atoms): 45 to 105 s each on 8 vCPUs (AMD EPYC, Intel Xeon).", "r²SCAN+rVV10 forces at displaced structures, for vibrations, in the DFT code (124 atoms): 1,050 s on 8 vCPUs (AMD EPYC).", "r²SCAN+rVV10 single point, 4 runs (124 atoms): 188 to 607 s each on 8 vCPUs (AMD EPYC, Intel Xeon).", "rev-vdW-DF2 and RPBE single points, 2 runs (124 atoms): 62 to 68 s each on 8 vCPUs (AMD EPYC, Intel Xeon).", "HSE06 single point, 2 runs (124 atoms): 384 to 777 s each on 8 vCPUs (AMD EPYC, Intel Xeon).", "ωB97M-V single point, 2 runs (124 atoms): 1,366 to 1,558 s each on 8 vCPUs (AMD EPYC)."]}